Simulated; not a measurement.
{"formula": "Li3Sr2NbN4", "space_group": "Pnnm", "property": "Bader charges", "method": {"name": "r²SCAN, with Bader's analysis of the density", "program": "our DFT code", "known_error": "In our tests on over 100 crystals, our DFT code's and VASP's mean charges of an element differed by 0.01 e in the median, and by about 0.3 e at most, in perchlorates, where our DFT code's match a calculation with all the electrons."}, "notes": ["Sites are numbered by element in the order of the structure's list, and are given only where an element's atoms differ by 0.05 e or more.", "A Bader charge is not an oxidation state: in a salt it's usually smaller, and in an alloy it also counts how the atoms share the space.", "Our own script averages the atoms' charges, and gives any maximum of the density on a bond between two like atoms of a non-metal or metalloid to those atoms.", "The remaining notes are on the crystal's structure and ground state.", "The gap in r²SCAN is typically 20 to 30% too narrow, by our tests."], "values": {"mean_charges_e": {"Li": 0.86, "Sr": 1.44, "Nb": 2.15, "N": -1.9}, "charges_of_unlike_sites_e": {"N1": -1.92, "N2": -1.86, "N3": -1.92}, "mean_basin_volumes_Å3": {"Li": 3.2, "Sr": 17.6, "Nb": 12.2, "N": 19.7}}, "structure": {"cell": {"a": 8.688, "b": 8.96, "c": 6.982}, "sites": [["Li", "4g", 0.2036, 0.4208, 0], ["Li", "8h", 0.0198, 0.3658, 0.2397], ["Sr", "4e", 0, 0, 0.2602], ["Sr", "4g", 0.2403, 0.7518, 0], ["Nb", "4g", 0.2864, 0.1368, 0], ["N", "4g", 0.0743, 0.2211, 0], ["N", "4g", 0.4538, 0.2822, 0], ["N", "8h", 0.1975, 0.5189, 0.2649]], "relaxed_in": "r²SCAN", "starting_structure": "a calculated one from the Materials Project"}, "ground_state": {"method": "r²SCAN", "program": "our DFT code", "energy_above_hull_meV_per_atom": 0, "magnetic_order": "none"}, "run_times": {"this_property": ["Our DFT code, r²SCAN single point with Bader charges (40 atoms, 72 k-points): 16 s on 16 vCPUs (AMD EPYC)."]}}